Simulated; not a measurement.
{"material": "ZrSi₂ on CdS(0001)", "family": "semiconductors under one contact", "design": {"semiconductor": "CdS", "face": "(0001)", "contact": "ZrSi2"}, "name": "ZrSi₂ on CdS(0001)", "semiconductor": "CdS", "semiconductor_face": "(0001)", "contact": "ZrSi2", "contact_structure": "C49", "contact_space_group": "Cmcm", "spin": "none, so any magnetic order is left out", "terminating_element": null, "segregated_element": null, "method": "Periodic cells of alternating semiconductor and contact, each with two interfaces and its own orientation of the contact, which takes the strain. The learned potential PET-MAD chose each cell's endings and arrangement. Our DFT code then relaxed all but the semiconductor's middle in r²SCAN (PAW, 480 eV). A barrier joins r²SCAN's Fermi level to the bulk's HSE06 band edges through the electrostatic potential in that middle, with spin–orbit coupling in the valence edge. It is the named face's, and the interface energy is the mean of that face's and the opposite one's. The interface energy is against the bulk semiconductor and the strained contact, whose strain energy is the learned potential's, at the chemical potentials given, which are in the middle of any range that is left free, and against the pure element for any added atoms. That with no reservoir has each cell at the potentials that favour it least, of those that the two crystals allow. A relaxation has settled once its forces are under 0.12 eV/Å and the next step promises under 0.03 eV, or once they are under 0.35 eV/Å and two steps have gained under 0.03 eV.", "check_against_measurements": {"summary": "The calculated electron barriers were compared with 84 published values, for cleanly laid metals and a few silicides on 16 semiconductors, and their difference between two semiconductors under one contact was 0.42 eV off (root mean square), or 0.38 eV without two partly finished cases. Diamond, SiC, GaN and ZnO were then set aside, as their barriers had been 0.6 to 1.2 eV off in separate checks of changing the contact, and on the other eleven it was 0.30 eV off, against 0.58 eV for predicting none, with barriers that were 0.16 eV too low on average, and nearly 0.4 eV on ZnS, ZnTe and CdTe. The difference between two contacts on one III–V crystal was worse than predicting none, and so was that between two nitrides or other such compounds on Si or Ge. On Ge, counting a later comparison, six of the seven contacts that were calculated under 0.35 eV measure 0.49 to 0.60. The ordered alloys, InAs, GaSb, AlSb, AlP, BP, BAs, BeTe, CdSe, the polar faces of CdS, compound contacts on any of these but Si and Ge, hole barriers, interface energies and the effect of changing the face are unchecked.", "properties": {"electron barrier": {"bar": "missed, with an error in a change of 0.42 eV, against a bar of 0.40 and 1.50 for predicting no change, once two partly finished cases are counted", "least_change_taken_as_resolved": "0.45 eV"}}, "failed": {"a barrier's change between two contacts on one III–V crystal": "an error in a change of 0.22 eV, against a bar of 0.40 and 0.17 for predicting no change", "a barrier's change between two nitrides or other such compounds on Si or Ge": "an error in a change of 0.36 eV, against a bar of 0.40 and 0.26 for predicting no change"}}, "notes": ["on this polar face the barrier is rough, as the potential's slope in the semiconductor's middle is followed in a straight line to the face", "every interface is clean and at 0 K; the search lets the outer 3 to 4 Å of each crystal mix, which for a reactive metal can take up most or all of the contact, as that may be only 11 Å thick", "the search is short and can miss the lowest arrangement, and the barriers have no image lowering or band bending", "the k-mesh is shifted to leave out the zone's centre, so states at a band's very edge aren't sampled; a negative barrier means that the Fermi level lies in the band, and its size is rough", "VASP supplied the band edges' small steps from the k-mesh to the true extrema, and the spin–orbit shift", "the search could add or remove outer atoms, so the element that meets the contact needn't be the one that usually ends this face"], "caution": "Some of these results are doubtful; see the notes after them.", "electron_barrier_eV": -0.16, "hole_barrier_eV": 2.32, "hse06_band_gap_eV": 2.16, "interface_energy_J_per_m2": -0.92, "interface_energy_with_no_reservoir_J_per_m2": 0.23, "values_are": "means over the cells", "cells_without_a_result": 0, "barrier_standard_error_eV": 0.2, "barrier_standard_error_is": "from these cells' scatter", "chemical_potentials_against_the_elements_eV": {"Cd": -0.81, "S": -0.81, "Zr": -0.99, "Si": -0.5}, "cells": [{"contact_face": "(010)", "contact_strains_percent": [-1.0, -1.5], "area_angstrom2": 105.4, "formula": "Cd49S58Si48Zr32", "electron_barrier_eV": -0.38, "hole_barrier_eV": 2.54, "interface_energy_J_per_m2": -0.87, "rough_electron_barrier_at_the_opposite_face_eV": 0.35, "k_mesh": [4, 2, 1], "largest_force_eV_per_angstrom": 0.064, "relaxation_settled": true, "thickest_mixed_layer_angstrom": 0.0, "contact_atoms": 80, "contact_atoms_over_3.6_angstrom_from_the_semiconductors": 50, "structure_from_the_learned_potential": {"lattice_angstrom": [[0.0, 7.223, 0.0], [-14.596, -3.612, 0.0], [-3.639, 2.379, 38.441]], "species": ["Si", "Si", "Si", "Si", "Si", "Si", "Si", "Si", "Si", "Si", "Si", "Si", "Si", "Si", "Si", "Si", "Zr", "Zr", "Zr", "Zr", "Zr", "Zr", "Zr", "Zr", "S", "S", "S", "S", "S", "S", "S", "Cd", "S", "Cd", "Cd", "Cd", "Cd", "Cd", "Cd", "S", "S", "S", "S", "S", "S", "S", "Cd", "Cd", "Cd", "Cd", "Cd", "Cd", "Cd", "S", "S", "S", "S", "S", "S", "S", "Cd", "Cd", "Cd", "Cd", "Cd", "Cd", "Cd", "S", "S", "S", "S", "S", "S", "S", "Cd", "Cd", "Cd", "Cd", "Cd", "Cd", "Cd", "S", "S", "S", "S", "S", "S", "S", "Cd", "Cd", "Cd", "Cd", "Cd", "Cd", "Cd", "S", "S", "S", "S", "S", "S", "S", "Cd", "Cd", "Cd", "Cd", "Cd", "Cd", "Cd", "S", "S", "S", "S", "S", "S", "S", "Cd", "Cd", "Cd", "Cd", "Cd", "Cd", "Cd", "S", "S", "S", "S", "S", "S", "S", "S", "Zr", "Zr", "Zr", "Zr", "Zr", "Zr", "Zr", "Zr", "Si", "Si", "Si", "Si", "Si", "Si", "Si", "Si", "Si", "Si", "Si", "Si", "Si", "Si", "Si", "Si", "Zr", "Zr", "Zr", "Zr", "Zr", "Zr", "Zr", "Zr", "Si", "Si", "Si", "Si", "Si", "Si", "Si", "Si", "Si", "Si", "Si", "Si", "Si", "Si", "Si", "Si", "Zr", "Zr", "Zr", "Zr", "Zr", "Zr", "Zr", "Zr"], "cartesian_positions_angstrom": [[-14.289, 3.368, -16.448], [-7.013, 3.359, -16.447], [-1.518, 5.177, -16.443], [-7.01, -0.243, -16.442], [-5.179, 5.171, -16.441], [-8.847, -2.056, -16.434], [-10.649, 3.361, -16.43], [-8.83, 1.557, -16.427], [-3.348, 3.364, -16.423], [-3.349, -0.238, -16.424], [-1.518, 1.56, -16.419], [-5.174, 1.559, -16.415], [-14.278, -0.256, -16.405], [-12.458, 1.542, -16.405], [-10.662, -0.26, -16.38], [-12.466, -2.05, -16.376], [-14.298, 1.596, -14.326], [-7.04, 5.167, -14.322], [-10.611, 1.594, -14.297], [-14.308, -2.096, -14.267], [-3.344, 5.188, -14.263], [-7.013, 1.561, -14.253], [-10.64, -2.11, -14.237], [-3.332, 1.57, -14.213], [-1.435, 3.459, -13.45], [-5.255, 3.444, -13.433], [-5.246, -0.315, -13.393], [-1.441, -0.289, -13.387], [-8.857, -0.256, -13.333], [-12.461, 3.236, -13.315], [-8.844, 3.362, -13.277], [-12.571, -0.66, -12.078], [-3.248, 1.631, -11.534], [-0.217, 1.125, -11.276], [-10.608, -2.66, -11.255], [-7.773, 0.708, -11.176], [-2.625, 4.077, -11.131], [-5.7, 2.383, -11.097], [-3.852, -0.798, -11.088], [-12.502, 0.022, -9.236], [0.0, 0.045, -8.984], [-10.41, 3.608, -8.934], [-6.188, 3.591, -8.907], [-8.439, -0.034, -8.876], [-1.956, 3.651, -8.722], [-4.253, -0.042, -8.669], [-12.522, 2.344, -8.128], [-8.289, 2.41, -8.045], [-10.59, -1.182, -8.046], [-14.416, -1.172, -8.036], [-4.069, 2.425, -8.013], [-6.361, -1.247, -8.019], [-2.053, 6.09, -8.012], [-14.596, -1.204, -5.5], [-10.426, -1.204, -5.5], [-12.511, 2.408, -5.5], [-6.256, -1.204, -5.5], [-8.341, 2.408, -5.5], [-2.085, 6.019, -5.5], [-4.17, 2.408, -5.5], [-12.511, 0.0, -4.666], [-8.341, 0.0, -4.666], [-10.426, 3.612, -4.666], [-4.17, 0.0, -4.666], [-6.256, 3.612, -4.666], [0.0, 0.0, -4.666], [-2.085, 3.612, -4.666], [-12.511, 0.0, -2.112], [-8.341, 0.0, -2.112], [-10.426, 3.612, -2.112], [-4.17, 0.0, -2.112], [-6.256, 3.612, -2.112], [0.0, 0.0, -2.112], [-2.085, 3.612, -2.112], [-14.596, -1.204, -1.277], [-10.426, -1.204, -1.277], [-12.511, 2.408, -1.277], [-6.256, -1.204, -1.277], [-8.341, 2.408, -1.277], [-2.085, 6.019, -1.277], [-4.17, 2.408, -1.277], [-14.596, -1.204, 1.277], [-10.426, -1.204, 1.277], [-12.511, 2.408, 1.277], [-6.256, -1.204, 1.277], [-8.341, 2.408, 1.277], [-2.085, 6.019, 1.277], [-4.17, 2.408, 1.277], [-12.511, 0.0, 2.112], [-8.341, 0.0, 2.112], [-10.426, 3.612, 2.112], [-4.17, 0.0, 2.112], [-6.256, 3.612, 2.112], [0.0, 0.0, 2.112], [-2.085, 3.612, 2.112], [-12.511, 0.0, 4.666], [-8.341, 0.0, 4.666], [-10.426, 3.612, 4.666], [-4.17, 0.0, 4.666], [-6.256, 3.612, 4.666], [0.0, 0.0, 4.666], [-2.085, 3.612, 4.666], [-14.596, -1.204, 5.5], [-10.426, -1.204, 5.5], [-12.511, 2.408, 5.5], [-6.256, -1.204, 5.5], [-8.341, 2.408, 5.5], [-2.085, 6.019, 5.5], [-4.17, 2.408, 5.5], [-8.266, 2.454, 8.07], [-2.164, 6.055, 8.069], [-4.077, 2.409, 8.072], [-6.34, -1.206, 8.073], [-12.513, 2.499, 8.089], [-14.548, -1.206, 8.083], [-10.457, -1.206, 8.086], [-12.502, 0.08, 8.807], [-8.402, 0.048, 8.817], [-2.01, 3.651, 8.822], [-4.273, 0.015, 8.859], [-10.363, 3.633, 8.95], [-6.147, 3.624, 8.869], [-0.073, 0.02, 8.931], [-1.445, 0.329, 11.356], [-8.887, 3.942, 11.359], [-5.224, 3.931, 11.366], [-5.116, 0.319, 11.369], [-1.538, 3.929, 11.391], [-12.457, 3.956, 11.379], [-8.801, 0.319, 11.395], [-12.467, 0.322, 11.41], [-3.336, 2.13, 12.375], [-7.001, -1.483, 12.378], [-3.331, 5.747, 12.376], [-7.005, 2.137, 12.379], [-14.277, -1.487, 12.392], [-10.652, -1.487, 12.394], [-14.274, 2.146, 12.397], [-10.653, 2.148, 12.4], [-5.167, 5.741, 14.497], [-5.167, 2.13, 14.497], [-3.347, 3.937, 14.503], [-1.517, 5.742, 14.506], [-3.335, 0.326, 14.504], [-6.987, 0.326, 14.505], [-1.517, 2.13, 14.508], [-8.818, -1.481, 14.511], [-8.819, 2.132, 14.509], [-6.999, 3.938, 14.508], [-14.292, 0.327, 14.519], [-12.466, 2.132, 14.523], [-10.641, 0.328, 14.522], [-12.466, -1.479, 14.525], [-14.286, -3.284, 14.527], [-10.646, 3.94, 14.53], [-5.164, 0.326, 16.66], [-8.814, 0.327, 16.667], [-12.468, 0.326, 16.676], [-1.522, 3.938, 16.665], [-5.164, 3.938, 16.66], [-8.814, 3.938, 16.669], [-12.468, 3.938, 16.679], [-1.522, 0.325, 16.668], [-6.988, 2.132, 17.484], [-10.639, 2.132, 17.492], [-14.295, 2.131, 17.495], [-3.343, 5.743, 17.497], [-6.987, -1.478, 17.483], [-10.639, -1.478, 17.494], [-14.296, -1.48, 17.496], [-3.342, 2.132, 17.498], [-6.989, 0.325, 19.03], [-10.639, 0.327, 19.039], [-14.293, 0.324, 19.045], [-3.339, 3.937, 19.046], [-6.989, 3.939, 19.028], [-10.64, 3.935, 19.037], [-14.294, -3.29, 19.046], [-3.339, 0.323, 19.046], [-8.812, 2.134, 19.857], [-12.468, 2.129, 19.857], [-1.514, 5.737, 19.871], [-5.167, 5.741, 19.86], [-8.812, -1.482, 19.857], [-12.466, -1.483, 19.851], [-1.515, 2.129, 19.857], [-5.169, 2.133, 19.852]]}, "structure_relaxed_in_r2scan": {"lattice_angstrom": [[0.0, 7.223, 0.0], [-14.596, -3.612, 0.0], [-3.641, 2.384, 38.518]], "species": ["Si", "Si", "Si", "Si", "Si", "Si", "Si", "Si", "Si", "Si", "Si", "Si", "Si", "Si", "Si", "Si", "Zr", "Zr", "Zr", "Zr", "Zr", "Zr", "Zr", "Zr", "S", "S", "S", "S", "S", "S", "S", "Cd", "S", "Cd", "Cd", "Cd", "Cd", "Cd", "Cd", "S", "S", "S", "S", "S", "S", "S", "Cd", "Cd", "Cd", "Cd", "Cd", "Cd", "Cd", "S", "S", "S", "S", "S", "S", "S", "Cd", "Cd", "Cd", "Cd", "Cd", "Cd", "Cd", "S", "S", "S", "S", "S", "S", "S", "Cd", "Cd", "Cd", "Cd", "Cd", "Cd", "Cd", "S", "S", "S", "S", "S", "S", "S", "Cd", "Cd", "Cd", "Cd", "Cd", "Cd", "Cd", "S", "S", "S", "S", "S", "S", "S", "Cd", "Cd", "Cd", "Cd", "Cd", "Cd", "Cd", "S", "S", "S", "S", "S", "S", "S", "Cd", "Cd", "Cd", "Cd", "Cd", "Cd", "Cd", "S", "S", "S", "S", "S", "S", "S", "S", "Zr", "Zr", "Zr", "Zr", "Zr", "Zr", "Zr", "Zr", "Si", "Si", "Si", "Si", "Si", "Si", "Si", "Si", "Si", "Si", "Si", "Si", "Si", "Si", "Si", "Si", "Zr", "Zr", "Zr", "Zr", "Zr", "Zr", "Zr", "Zr", "Si", "Si", "Si", "Si", "Si", "Si", "Si", "Si", "Si", "Si", "Si", "Si", "Si", "Si", "Si", "Si", "Zr", "Zr", "Zr", "Zr", "Zr", "Zr", "Zr", "Zr"], "cartesian_positions_angstrom": [[-14.295, 3.364, -16.5], [-7.005, 3.36, -16.494], [-1.528, 5.174, -16.494], [-7.005, -0.252, -16.487], [-5.182, 5.169, -16.481], [-8.836, -2.057, -16.477], [-10.645, 3.355, -16.485], [-8.833, 1.555, -16.48], [-3.348, 3.356, -16.461], [-3.355, -0.243, -16.464], [-1.534, 1.561, -16.459], [-5.168, 1.554, -16.457], [-14.285, -0.261, -16.449], [-12.463, 1.538, -16.448], [-10.659, -0.259, -16.426], [-12.47, -2.056, -16.412], [-14.335, 1.609, -14.378], [-7.041, 5.164, -14.355], [-10.591, 1.609, -14.343], [-14.344, -2.121, -14.312], [-3.338, 5.175, -14.332], [-7.015, 1.555, -14.333], [-10.61, -2.132, -14.293], [-3.335, 1.569, -14.234], [-1.427, 3.469, -13.471], [-5.263, 3.442, -13.472], [-5.254, -0.328, -13.427], [-1.471, -0.301, -13.426], [-8.855, -0.241, -13.375], [-12.463, 3.217, -13.348], [-8.817, 3.349, -13.309], [-12.552, -0.691, -12.193], [-3.255, 1.639, -11.564], [-0.084, 1.152, -11.262], [-10.642, -2.591, -11.239], [-7.792, 0.699, -11.198], [-2.616, 4.082, -11.139], [-5.715, 2.375, -11.12], [-3.837, -0.791, -11.1], [-12.5, 0.024, -9.171], [-0.001, 0.035, -8.936], [-10.41, 3.608, -8.908], [-6.198, 3.604, -8.897], [-8.438, -0.034, -8.865], [-1.96, 3.648, -8.705], [-4.254, -0.021, -8.654], [-12.521, 2.342, -8.127], [-8.293, 2.408, -8.058], [-10.585, -1.189, -8.051], [-14.422, -1.176, -8.043], [-4.082, 2.442, -8.026], [-6.353, -1.233, -8.03], [-2.066, 6.087, -8.023], [-14.596, -1.204, -5.5], [-10.426, -1.204, -5.5], [-12.511, 2.408, -5.5], [-6.256, -1.204, -5.5], [-8.341, 2.408, -5.5], [-2.085, 6.019, -5.5], [-4.17, 2.408, -5.5], [-12.511, 0.0, -4.666], [-8.341, 0.0, -4.666], [-10.426, 3.612, -4.666], [-4.17, 0.0, -4.666], [-6.256, 3.612, -4.666], [0.0, 0.0, -4.666], [-2.085, 3.612, -4.666], [-12.511, 0.0, -2.112], [-8.341, 0.0, -2.112], [-10.426, 3.612, -2.112], [-4.17, 0.0, -2.112], [-6.256, 3.612, -2.112], [0.0, 0.0, -2.112], [-2.085, 3.612, -2.112], [-14.596, -1.204, -1.277], [-10.426, -1.204, -1.277], [-12.511, 2.408, -1.277], [-6.256, -1.204, -1.277], [-8.341, 2.408, -1.277], [-2.085, 6.019, -1.277], [-4.17, 2.408, -1.277], [-14.596, -1.204, 1.277], [-10.426, -1.204, 1.277], [-12.511, 2.408, 1.277], [-6.256, -1.204, 1.277], [-8.341, 2.408, 1.277], [-2.085, 6.019, 1.277], [-4.17, 2.408, 1.277], [-12.511, 0.0, 2.112], [-8.341, 0.0, 2.112], [-10.426, 3.612, 2.112], [-4.17, 0.0, 2.112], [-6.256, 3.612, 2.112], [0.0, 0.0, 2.112], [-2.085, 3.612, 2.112], [-12.511, 0.0, 4.666], [-8.341, 0.0, 4.666], [-10.426, 3.612, 4.666], [-4.17, 0.0, 4.666], [-6.256, 3.612, 4.666], [0.0, 0.0, 4.666], [-2.085, 3.612, 4.666], [-14.596, -1.204, 5.5], [-10.426, -1.204, 5.5], [-12.511, 2.408, 5.5], [-6.256, -1.204, 5.5], [-8.341, 2.408, 5.5], [-2.085, 6.019, 5.5], [-4.17, 2.408, 5.5], [-8.286, 2.462, 8.046], [-2.145, 6.066, 8.046], [-4.091, 2.421, 8.047], [-6.328, -1.196, 8.049], [-12.515, 2.492, 8.055], [-14.553, -1.208, 8.06], [-10.453, -1.213, 8.064], [-12.5, 0.077, 8.816], [-8.397, 0.056, 8.83], [-2.017, 3.661, 8.835], [-4.251, 0.022, 8.879], [-10.389, 3.631, 9.02], [-6.175, 3.628, 8.893], [-0.046, 0.021, 8.991], [-1.444, 0.329, 11.337], [-8.887, 3.941, 11.341], [-5.231, 3.928, 11.341], [-5.111, 0.317, 11.343], [-1.541, 3.93, 11.371], [-12.459, 3.952, 11.356], [-8.797, 0.32, 11.376], [-12.466, 0.323, 11.386], [-3.335, 2.123, 12.388], [-7.003, -1.49, 12.391], [-3.334, 5.745, 12.386], [-7.005, 2.137, 12.388], [-14.277, -1.497, 12.402], [-10.649, -1.497, 12.404], [-14.279, 2.15, 12.396], [-10.651, 2.15, 12.396], [-5.164, 5.74, 14.49], [-5.17, 2.129, 14.491], [-3.349, 3.935, 14.502], [-1.518, 5.74, 14.5], [-3.334, 0.322, 14.503], [-6.984, 0.325, 14.503], [-1.522, 2.132, 14.502], [-8.814, -1.481, 14.503], [-8.816, 2.129, 14.503], [-7.005, 3.937, 14.505], [-14.294, 0.324, 14.513], [-12.467, 2.127, 14.513], [-10.638, 0.322, 14.515], [-12.466, -1.477, 14.516], [-14.286, -3.288, 14.521], [-10.644, 3.938, 14.523], [-5.164, 0.323, 16.659], [-8.815, 0.325, 16.666], [-12.466, 0.325, 16.674], [-1.522, 3.937, 16.668], [-5.164, 3.935, 16.661], [-8.815, 3.936, 16.664], [-12.468, 3.933, 16.676], [-1.521, 0.321, 16.665], [-6.992, 2.129, 17.504], [-10.641, 2.132, 17.51], [-14.294, 2.129, 17.508], [-3.342, 5.741, 17.512], [-6.988, -1.48, 17.502], [-10.636, -1.482, 17.511], [-14.297, -1.482, 17.512], [-3.343, 2.129, 17.518], [-6.991, 0.324, 19.034], [-10.638, 0.326, 19.036], [-14.297, 0.326, 19.039], [-3.342, 3.938, 19.045], [-6.994, 3.938, 19.027], [-10.638, 3.935, 19.041], [-14.295, -3.291, 19.039], [-3.341, 0.32, 19.043], [-8.813, 2.135, 19.883], [-12.468, 2.129, 19.879], [-1.516, 5.737, 19.903], [-5.172, 5.737, 19.883], [-8.815, -1.483, 19.885], [-12.469, -1.481, 19.876], [-1.516, 2.131, 19.883], [-5.17, 2.135, 19.88]]}}, {"contact_face": "(010)", "contact_strains_percent": [-2.0, -5.2], "area_angstrom2": 75.3, "formula": "Cd35S42Si37Zr24", "electron_barrier_eV": -0.34, "hole_barrier_eV": 2.51, "interface_energy_J_per_m2": -1.09, "rough_electron_barrier_at_the_opposite_face_eV": 0.29, "k_mesh": [4, 4, 1], "largest_force_eV_per_angstrom": 0.063, "relaxation_settled": true, "thickest_mixed_layer_angstrom": 0.1, "contact_atoms": 61, "contact_atoms_over_3.6_angstrom_from_the_semiconductors": 40, "structure_from_the_learned_potential": {"lattice_angstrom": [[0.0, 7.223, 0.0], [-10.426, -3.612, 0.0], [5.052, 3.763, 39.193]], "species": ["Si", "Si", "Si", "Si", "Si", "Si", "Si", "Si", "Si", "Si", "Si", "Si", "Zr", "Zr", "Zr", "Zr", "Zr", "Zr", "S", "S", "S", "Si", "S", "S", "S", "Cd", "Cd", "Cd", "Cd", "Cd", "S", "S", "S", "S", "S", "Cd", "Cd", "Cd", "Cd", "Cd", "S", "S", "S", "S", "S", "Cd", "Cd", "Cd", "Cd", "Cd", "S", "S", "S", "S", "S", "Cd", "Cd", "Cd", "Cd", "Cd", "S", "S", "S", "S", "S", "Cd", "Cd", "Cd", "Cd", "Cd", "S", "S", "S", "S", "S", "Cd", "Cd", "Cd", "Cd", "Cd", "S", "S", "S", "S", "S", "Cd", "Cd", "Cd", "Cd", "Cd", "S", "S", "S", "S", "S", "S", "Zr", "Zr", "Zr", "Zr", "Zr", "Zr", "Si", "Si", "Si", "Si", "Si", "Si", "Si", "Si", "Si", "Si", "Si", "Si", "Zr", "Zr", "Zr", "Zr", "Zr", "Zr", "Si", "Si", "Si", "Si", "Si", "Si", "Si", "Si", "Si", "Si", "Si", "Si", "Zr", "Zr", "Zr", "Zr", "Zr", "Zr"], "cartesian_positions_angstrom": [[-8.673, 1.978, -16.986], [-1.725, 5.593, -16.974], [-6.931, 3.786, -16.969], [-5.189, 1.979, -16.964], [-5.198, -1.635, -16.961], [-8.682, -1.632, -16.952], [-3.464, 3.783, -16.949], [-1.715, 1.977, -16.942], [-6.928, 0.169, -16.938], [0.015, 0.183, -16.932], [-3.462, 0.177, -16.93], [0.012, 3.778, -16.926], [-6.936, 2.009, -14.807], [-3.449, 5.583, -14.798], [0.015, 5.612, -14.789], [-6.951, -1.67, -14.794], [-3.441, 1.992, -14.776], [0.018, 1.972, -14.646], [-8.639, 0.216, -13.905], [-8.635, 3.734, -13.821], [-1.776, 3.837, -13.794], [-5.202, 0.172, -13.779], [-1.745, 0.126, -13.782], [-5.212, 3.778, -13.759], [-10.244, -1.628, -11.839], [-6.693, 2.596, -11.552], [-4.711, 0.07, -11.314], [-8.709, 0.564, -11.272], [-1.146, 4.113, -11.233], [-10.411, 3.125, -11.255], [-6.245, 3.59, -9.11], [-2.135, 3.619, -8.949], [-4.173, -0.024, -8.913], [-8.305, -0.002, -8.816], [-10.406, 3.6, -8.698], [-0.031, 2.431, -8.061], [-4.23, 2.425, -8.062], [-6.263, -1.301, -8.05], [-2.059, 5.976, -8.022], [-8.264, 2.428, -8.019], [-10.426, -1.204, -5.5], [-6.256, -1.204, -5.5], [-8.341, 2.408, -5.5], [-2.085, 6.019, -5.5], [-4.17, 2.408, -5.5], [-8.341, 0.0, -4.666], [-4.17, 0.0, -4.666], [-6.256, 3.612, -4.666], [0.0, 0.0, -4.666], [-2.085, 3.612, -4.666], [-8.341, 0.0, -2.112], [-4.17, 0.0, -2.112], [-6.256, 3.612, -2.112], [0.0, 0.0, -2.112], [-2.085, 3.612, -2.112], [-10.426, -1.204, -1.277], [-6.256, -1.204, -1.277], [-8.341, 2.408, -1.277], [-2.085, 6.019, -1.277], [-4.17, 2.408, -1.277], [-10.426, -1.204, 1.277], [-6.256, -1.204, 1.277], [-8.341, 2.408, 1.277], [-2.085, 6.019, 1.277], [-4.17, 2.408, 1.277], [-8.341, 0.0, 2.112], [-4.17, 0.0, 2.112], [-6.256, 3.612, 2.112], [0.0, 0.0, 2.112], [-2.085, 3.612, 2.112], [-8.341, 0.0, 4.666], [-4.17, 0.0, 4.666], [-6.256, 3.612, 4.666], [0.0, 0.0, 4.666], [-2.085, 3.612, 4.666], [-10.426, -1.204, 5.5], [-6.256, -1.204, 5.5], [-8.341, 2.408, 5.5], [-2.085, 6.019, 5.5], [-4.17, 2.408, 5.5], [-8.308, 2.452, 8.074], [-6.304, -1.191, 8.073], [-4.125, 2.41, 8.076], [-2.093, 6.09, 8.083], [-0.014, 2.399, 8.083], [-2.067, 3.672, 8.798], [-8.378, 0.041, 8.808], [-6.2, 3.629, 8.847], [-4.224, 0.017, 8.891], [-10.402, -3.588, 8.967], [-5.325, 0.318, 11.368], [-8.872, 3.937, 11.368], [-5.388, 3.925, 11.379], [-1.868, 0.333, 11.375], [-8.824, 0.314, 11.394], [-1.891, 3.925, 11.405], [-7.099, -1.487, 12.414], [-7.105, 2.131, 12.415], [-3.618, 2.119, 12.42], [-3.614, 5.749, 12.421], [-0.151, 2.117, 12.426], [-0.152, 5.752, 12.431], [-7.096, 0.32, 14.552], [-7.104, 3.932, 14.555], [-3.626, 3.932, 14.556], [-0.148, 3.933, 14.561], [-3.621, 0.321, 14.562], [-0.15, 0.322, 14.571], [-5.362, 2.126, 14.577], [-5.361, -1.486, 14.576], [-8.836, 2.126, 14.582], [-8.836, -1.485, 14.583], [-1.887, 5.738, 14.587], [-1.886, 2.128, 14.589], [-1.886, 3.933, 16.752], [-1.886, 0.32, 16.757], [-5.361, 3.933, 16.747], [-5.361, 0.32, 16.748], [-8.835, 3.933, 16.753], [-8.834, 0.32, 16.75], [-3.624, 2.129, 17.622], [-3.625, 5.738, 17.632], [-7.1, 2.127, 17.62], [-7.098, -1.484, 17.629], [-0.148, 5.738, 17.63], [-0.147, 2.129, 17.63], [-1.887, 2.132, 19.18], [-1.887, 5.739, 19.185], [-5.362, 2.131, 19.172], [-5.362, -1.483, 19.184], [-8.832, 2.128, 19.179], [-8.832, -1.48, 19.184], [-3.627, 0.327, 20.054], [-3.626, 3.932, 20.062], [-7.094, 0.327, 20.06], [-7.094, 3.932, 20.064], [-0.144, 3.935, 20.062], [-0.144, 0.323, 20.046]]}, "structure_relaxed_in_r2scan": {"lattice_angstrom": [[0.0, 7.223, 0.0], [-10.426, -3.612, 0.0], [5.058, 3.766, 39.211]], "species": ["Si", "Si", "Si", "Si", "Si", "Si", "Si", "Si", "Si", "Si", "Si", "Si", "Zr", "Zr", "Zr", "Zr", "Zr", "Zr", "S", "S", "S", "Si", "S", "S", "S", "Cd", "Cd", "Cd", "Cd", "Cd", "S", "S", "S", "S", "S", "Cd", "Cd", "Cd", "Cd", "Cd", "S", "S", "S", "S", "S", "Cd", "Cd", "Cd", "Cd", "Cd", "S", "S", "S", "S", "S", "Cd", "Cd", "Cd", "Cd", "Cd", "S", "S", "S", "S", "S", "Cd", "Cd", "Cd", "Cd", "Cd", "S", "S", "S", "S", "S", "Cd", "Cd", "Cd", "Cd", "Cd", "S", "S", "S", "S", "S", "Cd", "Cd", "Cd", "Cd", "Cd", "S", "S", "S", "S", "S", "S", "Zr", "Zr", "Zr", "Zr", "Zr", "Zr", "Si", "Si", "Si", "Si", "Si", "Si", "Si", "Si", "Si", "Si", "Si", "Si", "Zr", "Zr", "Zr", "Zr", "Zr", "Zr", "Si", "Si", "Si", "Si", "Si", "Si", "Si", "Si", "Si", "Si", "Si", "Si", "Zr", "Zr", "Zr", "Zr", "Zr", "Zr"], "cartesian_positions_angstrom": [[-8.688, 1.97, -16.994], [-1.727, 5.584, -16.985], [-6.934, 3.78, -16.982], [-5.195, 1.969, -16.976], [-5.204, -1.641, -16.974], [-8.694, -1.638, -16.965], [-3.474, 3.772, -16.966], [-1.723, 1.969, -16.953], [-6.937, 0.157, -16.963], [0.008, 0.172, -16.947], [-3.471, 0.167, -16.953], [0.002, 3.771, -16.942], [-6.941, 1.994, -14.825], [-3.46, 5.571, -14.814], [0.002, 5.601, -14.794], [-6.955, -1.669, -14.798], [-3.464, 1.978, -14.781], [0.012, 1.959, -14.658], [-8.654, 0.213, -13.941], [-8.64, 3.724, -13.851], [-1.8, 3.815, -13.792], [-5.192, 0.15, -13.805], [-1.765, 0.129, -13.816], [-5.233, 3.767, -13.753], [-10.197, -1.634, -11.852], [-6.693, 2.615, -11.512], [-4.727, 0.094, -11.353], [-8.586, 0.543, -11.298], [-1.089, 4.092, -11.266], [-10.364, 3.108, -11.269], [-6.235, 3.622, -9.049], [-2.125, 3.633, -8.958], [-4.174, -0.002, -8.932], [-8.323, 0.0, -8.772], [-10.411, 3.604, -8.684], [-0.037, 2.432, -8.073], [-4.22, 2.431, -8.075], [-6.254, -1.262, -8.058], [-2.07, 5.988, -8.039], [-8.262, 2.434, -8.034], [-10.426, -1.204, -5.5], [-6.256, -1.204, -5.5], [-8.341, 2.408, -5.5], [-2.085, 6.019, -5.5], [-4.17, 2.408, -5.5], [-8.341, 0.0, -4.666], [-4.17, 0.0, -4.666], [-6.256, 3.612, -4.666], [0.0, 0.0, -4.666], [-2.085, 3.612, -4.666], [-8.341, 0.0, -2.112], [-4.17, 0.0, -2.112], [-6.256, 3.612, -2.112], [0.0, 0.0, -2.112], [-2.085, 3.612, -2.112], [-10.426, -1.204, -1.277], [-6.256, -1.204, -1.277], [-8.341, 2.408, -1.277], [-2.085, 6.019, -1.277], [-4.17, 2.408, -1.277], [-10.426, -1.204, 1.277], [-6.256, -1.204, 1.277], [-8.341, 2.408, 1.277], [-2.085, 6.019, 1.277], [-4.17, 2.408, 1.277], [-8.341, 0.0, 2.112], [-4.17, 0.0, 2.112], [-6.256, 3.612, 2.112], [0.0, 0.0, 2.112], [-2.085, 3.612, 2.112], [-8.341, 0.0, 4.666], [-4.17, 0.0, 4.666], [-6.256, 3.612, 4.666], [0.0, 0.0, 4.666], [-2.085, 3.612, 4.666], [-10.426, -1.204, 5.5], [-6.256, -1.204, 5.5], [-8.341, 2.408, 5.5], [-2.085, 6.019, 5.5], [-4.17, 2.408, 5.5], [-8.326, 2.456, 8.049], [-6.291, -1.184, 8.049], [-4.137, 2.411, 8.054], [-2.092, 6.082, 8.052], [-0.011, 2.389, 8.062], [-2.068, 3.666, 8.811], [-8.372, 0.044, 8.824], [-6.224, 3.634, 8.873], [-4.198, 0.016, 8.936], [-10.421, -3.593, 9.048], [-5.328, 0.316, 11.349], [-8.863, 3.936, 11.348], [-5.385, 3.927, 11.357], [-1.871, 0.332, 11.353], [-8.822, 0.315, 11.376], [-1.89, 3.925, 11.384], [-7.101, -1.493, 12.43], [-7.101, 2.129, 12.427], [-3.616, 2.111, 12.432], [-3.617, 5.749, 12.426], [-0.15, 2.109, 12.436], [-0.151, 5.754, 12.428], [-7.091, 0.319, 14.556], [-7.103, 3.93, 14.556], [-3.627, 3.93, 14.555], [-0.146, 3.929, 14.558], [-3.618, 0.317, 14.562], [-0.148, 0.318, 14.566], [-5.363, 2.124, 14.576], [-5.36, -1.489, 14.576], [-8.834, 2.122, 14.58], [-8.832, -1.485, 14.583], [-1.886, 5.734, 14.582], [-1.886, 2.126, 14.586], [-1.886, 3.93, 16.76], [-1.884, 0.318, 16.763], [-5.361, 3.93, 16.755], [-5.36, 0.316, 16.756], [-8.837, 3.929, 16.76], [-8.835, 0.319, 16.759], [-3.623, 2.125, 17.632], [-3.623, 5.735, 17.639], [-7.098, 2.123, 17.634], [-7.098, -1.487, 17.636], [-0.149, 5.735, 17.639], [-0.146, 2.124, 17.639], [-1.887, 2.126, 19.179], [-1.888, 5.735, 19.186], [-5.361, 2.125, 19.174], [-5.362, -1.488, 19.18], [-8.834, 2.122, 19.181], [-8.831, -1.485, 19.184], [-3.626, 0.322, 20.051], [-3.628, 3.927, 20.053], [-7.094, 0.323, 20.056], [-7.096, 3.926, 20.057], [-0.147, 3.929, 20.052], [-0.145, 0.319, 20.034]]}}, {"contact_face": "(010)", "contact_strains_percent": [-1.5, -5.7], "area_angstrom2": 75.3, "formula": "Cd35S41Si37Zr24", "electron_barrier_eV": 0.24, "hole_barrier_eV": 1.92, "interface_energy_J_per_m2": -0.8, "rough_electron_barrier_at_the_opposite_face_eV": 0.37, "k_mesh": [4, 4, 1], "largest_force_eV_per_angstrom": 0.054, "relaxation_settled": true, "thickest_mixed_layer_angstrom": 0.1, "contact_atoms": 61, "contact_atoms_over_3.6_angstrom_from_the_semiconductors": 34, "structure_from_the_learned_potential": {"lattice_angstrom": [[0.0, 7.223, 0.0], [-10.426, -3.612, 0.0], [4.675, 1.912, 38.864]], "species": ["Si", "Si", "Si", "Si", "Si", "Si", "Si", "Si", "Si", "Si", "Si", "Si", "Zr", "Zr", "Zr", "Zr", "Zr", "Zr", "S", "S", "S", "S", "S", "Cd", "S", "Cd", "Cd", "Cd", "Cd", "S", "S", "S", "S", "S", "Cd", "Cd", "Cd", "Cd", "Cd", "S", "S", "S", "S", "S", "Cd", "Cd", "Cd", "Cd", "Cd", "S", "S", "S", "S", "S", "Cd", "Cd", "Cd", "Cd", "Cd", "S", "S", "S", "S", "S", "Cd", "Cd", "Cd", "Cd", "Cd", "S", "S", "S", "S", "S", "Cd", "Cd", "Cd", "Cd", "Cd", "S", "S", "S", "S", "S", "Cd", "Cd", "Cd", "Cd", "Cd", "Si", "S", "S", "S", "S", "S", "Zr", "Zr", "Zr", "Zr", "Zr", "Zr", "Si", "Si", "Si", "Si", "Si", "Si", "Si", "Si", "Si", "Si", "Si", "Si", "Zr", "Zr", "Zr", "Zr", "Zr", "Zr", "Si", "Si", "Si", "Si", "Si", "Si", "Si", "Si", "Si", "Si", "Si", "Si", "Zr", "Zr", "Zr", "Zr", "Zr", "Zr"], "cartesian_positions_angstrom": [[-1.887, 5.598, -16.703], [-1.888, 1.987, -16.702], [-5.368, -1.624, -16.684], [-3.627, 0.183, -16.689], [-5.371, 1.986, -16.677], [-3.627, 3.791, -16.681], [-0.161, 0.183, -16.662], [-8.836, -1.622, -16.627], [-7.102, 3.791, -16.628], [-8.84, 1.987, -16.616], [-0.146, 3.798, -16.614], [-7.112, 0.183, -16.582], [-3.602, 5.614, -14.54], [-3.616, 1.966, -14.531], [-0.203, 1.957, -14.511], [-0.225, 5.65, -14.503], [-7.046, -1.672, -14.452], [-7.065, 2.024, -14.42], [-5.289, 0.15, -13.575], [-8.937, 3.829, -13.561], [-5.256, 3.819, -13.556], [-1.931, 3.76, -13.545], [-1.905, 0.191, -13.464], [-8.872, 0.064, -12.653], [-7.25, 1.952, -11.706], [-9.78, 2.643, -11.252], [-6.657, 4.44, -11.204], [-0.875, 3.907, -11.109], [-6.063, -0.139, -10.932], [-4.241, -0.013, -9.056], [-10.405, 3.584, -9.005], [-2.052, 3.574, -8.948], [-8.332, -0.02, -8.935], [-6.245, 3.638, -8.767], [-2.118, 6.016, -8.1], [-4.188, 2.332, -8.081], [-10.34, -1.229, -8.038], [-8.319, 2.337, -8.028], [-6.28, -1.181, -7.96], [-10.426, -1.204, -5.5], [-6.256, -1.204, -5.5], [-8.341, 2.408, -5.5], [-2.085, 6.019, -5.5], [-4.17, 2.408, -5.5], [-8.341, 0.0, -4.666], [-4.17, 0.0, -4.666], [-6.256, 3.612, -4.666], [0.0, 0.0, -4.666], [-2.085, 3.612, -4.666], [-8.341, 0.0, -2.112], [-4.17, 0.0, -2.112], [-6.256, 3.612, -2.112], [0.0, 0.0, -2.112], [-2.085, 3.612, -2.112], [-10.426, -1.204, -1.277], [-6.256, -1.204, -1.277], [-8.341, 2.408, -1.277], [-2.085, 6.019, -1.277], [-4.17, 2.408, -1.277], [-10.426, -1.204, 1.277], [-6.256, -1.204, 1.277], [-8.341, 2.408, 1.277], [-2.085, 6.019, 1.277], [-4.17, 2.408, 1.277], [-8.341, 0.0, 2.112], [-4.17, 0.0, 2.112], [-6.256, 3.612, 2.112], [0.0, 0.0, 2.112], [-2.085, 3.612, 2.112], [-8.341, 0.0, 4.666], [-4.17, 0.0, 4.666], [-6.256, 3.612, 4.666], [0.0, 0.0, 4.666], [-2.085, 3.612, 4.666], [-10.426, -1.204, 5.5], [-6.256, -1.204, 5.5], [-8.341, 2.408, 5.5], [-2.085, 6.019, 5.5], [-4.17, 2.408, 5.5], [-4.17, 2.391, 7.995], [-6.265, -1.246, 8.073], [-2.075, 5.975, 8.074], [-0.066, 2.509, 8.09], [-8.273, 2.511, 8.09], [-8.336, 0.066, 8.712], [-0.005, 0.065, 8.713], [-4.169, -0.007, 8.73], [-2.228, 3.628, 9.144], [-6.11, 3.632, 9.143], [-4.169, 3.878, 11.296], [-0.656, 0.29, 11.341], [-7.682, 0.288, 11.341], [-4.171, 0.288, 11.375], [-7.694, 3.917, 11.419], [-0.644, 3.917, 11.42], [-2.424, 5.708, 12.353], [-5.916, -1.516, 12.354], [-2.416, 2.098, 12.365], [-5.923, 2.098, 12.367], [-9.378, 2.104, 12.397], [-9.385, -1.508, 12.397], [-2.438, 3.903, 14.505], [-5.902, 3.903, 14.508], [-5.904, 0.29, 14.523], [-2.436, 0.29, 14.521], [-4.17, 5.711, 14.529], [-4.169, 2.092, 14.528], [-9.382, 3.905, 14.547], [-9.382, 0.293, 14.547], [-0.7, 5.709, 14.558], [-7.638, -1.514, 14.56], [-7.64, 2.098, 14.563], [-0.699, 2.098, 14.56], [-0.702, 0.291, 16.721], [-4.168, 0.291, 16.714], [-7.637, 0.291, 16.725], [-0.701, 3.903, 16.722], [-4.168, 3.903, 16.693], [-7.639, 3.903, 16.726], [-2.442, 2.098, 17.614], [-5.895, 2.098, 17.615], [-9.385, 2.096, 17.61], [-2.442, 5.706, 17.615], [-5.895, -1.517, 17.617], [-9.386, -1.515, 17.61], [-2.442, 0.29, 19.133], [-5.891, 0.291, 19.136], [-9.387, 0.288, 19.129], [-2.442, 3.899, 19.133], [-5.89, 3.898, 19.137], [-9.388, 3.9, 19.129], [-4.162, 2.094, 20.063], [-7.638, 2.093, 20.013], [-0.701, 5.704, 20.022], [-4.163, 5.705, 20.044], [-7.64, -1.518, 20.004], [-0.704, 2.094, 20.026]]}, "structure_relaxed_in_r2scan": {"lattice_angstrom": [[0.0, 7.223, 0.0], [-10.426, -3.612, 0.0], [4.68, 1.904, 38.938]], "species": ["Si", "Si", "Si", "Si", "Si", "Si", "Si", "Si", "Si", "Si", "Si", "Si", "Zr", "Zr", "Zr", "Zr", "Zr", "Zr", "S", "S", "S", "S", "S", "Cd", "S", "Cd", "Cd", "Cd", "Cd", "S", "S", "S", "S", "S", "Cd", "Cd", "Cd", "Cd", "Cd", "S", "S", "S", "S", "S", "Cd", "Cd", "Cd", "Cd", "Cd", "S", "S", "S", "S", "S", "Cd", "Cd", "Cd", "Cd", "Cd", "S", "S", "S", "S", "S", "Cd", "Cd", "Cd", "Cd", "Cd", "S", "S", "S", "S", "S", "Cd", "Cd", "Cd", "Cd", "Cd", "S", "S", "S", "S", "S", "Cd", "Cd", "Cd", "Cd", "Cd", "Si", "S", "S", "S", "S", "S", "Zr", "Zr", "Zr", "Zr", "Zr", "Zr", "Si", "Si", "Si", "Si", "Si", "Si", "Si", "Si", "Si", "Si", "Si", "Si", "Zr", "Zr", "Zr", "Zr", "Zr", "Zr", "Si", "Si", "Si", "Si", "Si", "Si", "Si", "Si", "Si", "Si", "Si", "Si", "Zr", "Zr", "Zr", "Zr", "Zr", "Zr"], "cartesian_positions_angstrom": [[-1.896, 5.606, -16.729], [-1.893, 1.999, -16.731], [-5.383, -1.614, -16.715], [-3.639, 0.193, -16.721], [-5.388, 1.994, -16.709], [-3.634, 3.799, -16.72], [-0.168, 0.195, -16.692], [-8.842, -1.612, -16.657], [-7.114, 3.799, -16.662], [-8.844, 1.992, -16.652], [-0.156, 3.81, -16.646], [-7.122, 0.192, -16.613], [-3.627, 5.616, -14.564], [-3.627, 1.981, -14.563], [-0.23, 1.946, -14.536], [-0.234, 5.686, -14.541], [-7.046, -1.669, -14.494], [-7.063, 2.037, -14.44], [-5.299, 0.168, -13.614], [-8.941, 3.838, -13.574], [-5.25, 3.823, -13.566], [-1.929, 3.786, -13.587], [-1.938, 0.197, -13.488], [-8.885, 0.032, -12.64], [-7.252, 1.952, -11.734], [-9.832, 2.628, -11.263], [-6.644, 4.418, -11.175], [-0.877, 3.85, -11.147], [-6.077, -0.153, -10.961], [-4.237, -0.022, -9.057], [-10.409, 3.583, -8.971], [-2.057, 3.565, -8.938], [-8.326, -0.019, -8.91], [-6.241, 3.626, -8.726], [-2.122, 6.003, -8.108], [-4.177, 2.323, -8.09], [-10.347, -1.222, -8.044], [-8.329, 2.339, -8.035], [-6.274, -1.18, -7.968], [-10.426, -1.204, -5.5], [-6.256, -1.204, -5.5], [-8.341, 2.408, -5.5], [-2.085, 6.019, -5.5], [-4.17, 2.408, -5.5], [-8.341, 0.0, -4.666], [-4.17, 0.0, -4.666], [-6.256, 3.612, -4.666], [0.0, 0.0, -4.666], [-2.085, 3.612, -4.666], [-8.341, 0.0, -2.112], [-4.17, 0.0, -2.112], [-6.256, 3.612, -2.112], [0.0, 0.0, -2.112], [-2.085, 3.612, -2.112], [-10.426, -1.204, -1.277], [-6.256, -1.204, -1.277], [-8.341, 2.408, -1.277], [-2.085, 6.019, -1.277], [-4.17, 2.408, -1.277], [-10.426, -1.204, 1.277], [-6.256, -1.204, 1.277], [-8.341, 2.408, 1.277], [-2.085, 6.019, 1.277], [-4.17, 2.408, 1.277], [-8.341, 0.0, 2.112], [-4.17, 0.0, 2.112], [-6.256, 3.612, 2.112], [0.0, 0.0, 2.112], [-2.085, 3.612, 2.112], [-8.341, 0.0, 4.666], [-4.17, 0.0, 4.666], [-6.256, 3.612, 4.666], [0.0, 0.0, 4.666], [-2.085, 3.612, 4.666], [-10.426, -1.204, 5.5], [-6.256, -1.204, 5.5], [-8.341, 2.408, 5.5], [-2.085, 6.019, 5.5], [-4.17, 2.408, 5.5], [-4.171, 2.381, 7.977], [-6.269, -1.228, 8.056], [-2.07, 5.994, 8.056], [-0.073, 2.525, 8.075], [-8.265, 2.525, 8.075], [-8.347, 0.082, 8.732], [0.007, 0.08, 8.732], [-4.169, -0.002, 8.75], [-2.262, 3.666, 9.151], [-6.077, 3.669, 9.15], [-4.17, 3.886, 11.283], [-0.652, 0.285, 11.319], [-7.688, 0.288, 11.32], [-4.17, 0.28, 11.358], [-7.704, 3.912, 11.426], [-0.637, 3.916, 11.425], [-2.432, 5.705, 12.355], [-5.918, -1.518, 12.361], [-2.42, 2.092, 12.359], [-5.91, 2.093, 12.355], [-9.383, 2.096, 12.403], [-9.382, -1.516, 12.405], [-2.439, 3.898, 14.51], [-5.9, 3.901, 14.511], [-5.906, 0.288, 14.526], [-2.433, 0.283, 14.525], [-4.17, 5.705, 14.523], [-4.169, 2.09, 14.523], [-9.386, 3.901, 14.558], [-9.378, 0.292, 14.558], [-0.699, 5.705, 14.559], [-7.641, -1.519, 14.56], [-7.642, 2.096, 14.56], [-0.7, 2.097, 14.56], [-0.703, 0.288, 16.731], [-4.17, 0.287, 16.718], [-7.636, 0.291, 16.733], [-0.704, 3.897, 16.73], [-4.169, 3.899, 16.701], [-7.637, 3.899, 16.734], [-2.443, 2.093, 17.652], [-5.893, 2.095, 17.648], [-9.383, 2.093, 17.638], [-2.444, 5.704, 17.65], [-5.894, -1.52, 17.652], [-9.386, -1.516, 17.636], [-2.445, 0.286, 19.143], [-5.89, 0.29, 19.14], [-9.388, 0.288, 19.13], [-2.445, 3.896, 19.139], [-5.891, 3.897, 19.144], [-9.386, 3.901, 19.127], [-4.166, 2.091, 20.103], [-7.642, 2.091, 20.035], [-0.702, 5.705, 20.057], [-4.165, 5.705, 20.075], [-7.641, -1.516, 20.044], [-0.7, 2.092, 20.053]]}}], "notes_on_the_results": {"notes": ["in cells 1, 2 and 3 the two interfaces together are rich in the semiconductor's anions, as the search could choose among a face's endings and add atoms; a real contact with fewer to draw on could have another barrier", "at electron barriers under 0.18 eV the Fermi level is inside r²SCAN's own conduction band, whose electrons may hold the barrier up", "a negative interface energy may mean that the two crystals gain by reacting, or may come from where a free chemical potential was put in its range. The barrier is that of the arrangements found, and another search could give a different one", "the search could add or remove atoms at the chemical potentials given, as if from a reservoir, and the interface energy includes what that gained; had the two crystals been their only source, with pure elements left over, the same cells would give 0.23 J/m², or less if those elements reacted in turn", "the calculated gap is 0.2 to 0.4 eV narrower than the measured one"]}, "run_times": ["structure search with the learned potential PET-MAD, 5 runs (137 to 190 atoms): 620 to 1,344 s each on 16 vCPUs (AMD EPYC, Intel Xeon).", "r²SCAN relaxation in our DFT code, 3 runs (137 to 187 atoms): 137 to 218 s each on 16 vCPUs (AMD EPYC, Intel Xeon).", "r²SCAN single point in our DFT code (187 atoms): 721 s on 16 vCPUs (AMD EPYC).", "r²SCAN single point in our DFT code, 2 runs (137 to 138 atoms): 190 to 248 s each on 16 vCPUs (AMD EPYC, Intel Xeon)."]}